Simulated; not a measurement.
{"formula": "Mn3Fe2Ti(PO4)6", "space_group": "P1", "property": "magnetic ground state among collinear orders", "method": {"name": "r²SCAN+U (U = 1.7 eV on Mn, 2.5 eV on Fe and 1.4 eV on Ti)", "program": "dft", "known_error": "On oxides and halides with a U in our tests, it told rightly whether a magnet has a net moment or is an antiferromagnet in 158 of 184, missed measured ordered moments by 0.3 μB on average, and gave an order to 10 of 11 that really have none. Its competing phases and elements may have used any of our builds. Put on one zero, their energies agreed within 0.13 meV per atom in nine of ten, but about one magnetic run in fifty ended in another state."}, "notes": ["The moments are spins alone, and a site's is that within a sphere whose radius is about 0.4 of its atom's shortest bond.", "A label such as Mn3 counts that element's sites, in the structure's order.", "In our tests on oxides, the gap in r²SCAN with a U missed measured ones by 0.5 eV on average, and was about as often too wide as too narrow.", "With a U, an order of the d orbitals can distort a crystal far more than it really does."], "caution": "Some of these results are doubtful; see the notes after them.", "structure": {"cell": {"a": 8.26, "b": 8.45, "c": 8.547, "alpha": 119.59, "beta": 118.65, "gamma": 90.03}, "sites": [["Mn", "1a", 0, 0, 0], ["Mn", "1a", 0.1453, 0.7113, 0.4228], ["Mn", "1a", 0.6409, 0.2084, 0.414], ["Fe", "1a", 0.0731, 0.3537, 0.7048], ["Fe", "1a", 0.5725, 0.8546, 0.7066], ["Ti", "1a", 0.504, 0.4947, 0.9942], ["P", "1a", 0.3163, 0.0953, 0.9054], ["P", "1a", 0.3195, 0.3983, 0.501], ["P", "1a", 0.3185, 0.8142, 0.207], ["P", "1a", 0.8125, 0.5974, 0.4882], ["P", "1a", 0.8262, 0.8973, 0.2127], ["P", "1a", 0.842, 0.3207, 0.9301], ["O", "1a", 0.0043, 0.67, 0.5231], ["O", "1a", 0.0103, 0.8579, 0.3335], ["O", "1a", 0.0136, 0.4803, 0.1535], ["O", "1a", 0.1291, 0.0383, 0.8833], ["O", "1a", 0.1347, 0.846, 0.078], ["O", "1a", 0.1382, 0.2441, 0.2992], ["O", "1a", 0.3058, 0.2624, 0.8739], ["O", "1a", 0.3111, 0.4301, 0.6929], ["O", "1a", 0.3118, 0.6167, 0.0404], ["O", "1a", 0.3304, 0.9309, 0.7183], ["O", "1a", 0.3309, 0.7952, 0.385], ["O", "1a", 0.335, 0.5961, 0.5267], ["O", "1a", 0.4992, 0.1442, 0.1083], ["O", "1a", 0.5029, 0.9745, 0.3332], ["O", "1a", 0.5083, 0.3635, 0.5252], ["O", "1a", 0.6425, 0.5219, 0.2586], ["O", "1a", 0.6451, 0.7384, 0.1024], ["O", "1a", 0.6508, 0.3636, 0.8932], ["O", "1a", 0.7719, 0.7525, 0.6448], ["O", "1a", 0.8058, 0.9062, 0.0283], ["O", "1a", 0.8127, 0.1253, 0.9028], ["O", "1a", 0.8345, 0.4328, 0.5217], ["O", "1a", 0.8392, 0.0923, 0.3873], ["O", "1a", 0.8748, 0.3054, 0.7632]], "relaxed_in": "r²SCAN+U (U = 1.7 eV on Mn, 2.5 eV on Fe and 1.4 eV on Ti)", "starting_structure": "a calculated one from the Alexandria database"}, "values": {"magnetic_order": "ferrimagnetic", "kind_of_order_is_decided_in_this_method": false, "net_moment_μB_per_formula_unit": 11.0, "magnetisation_T": 0.3, "site_moments_μB": {"Mn3": 3.31, "Mn1": -3.29, "Mn2": 2.63, "Fe2": 3.46, "Fe1": 3.46, "O6": -0.05, "O3": 0.03, "O24": 0.05}, "list_of_orders": [{"order": "parallel spins", "energy_meV_per_magnetic_atom": 0}, {"order": "the ground state's order (spins opposed in none of the Fe2–Mn2 pairs at 2.95 Å, all of the Fe2–Mn1 pairs at 2.95 Å, none of the Fe1–Mn3 pairs at 2.99 Å and all of the Mn1–Mn3 pairs at 4.42 Å)", "energy_meV_per_magnetic_atom": 0.0}, {"order": "spins opposed in none of the Fe2–Mn2 pairs at 2.95 Å, none of the Fe2–Mn1 pairs at 2.95 Å, all of the Fe1–Mn3 pairs at 2.99 Å and none of the Mn1–Mn3 pairs at 4.42 Å", "energy_meV_per_magnetic_atom": 1.0}, {"order": "spins opposed in all of the Fe2–Mn2 pairs at 2.95 Å, all of the Fe2–Mn1 pairs at 2.95 Å, none of the Fe1–Mn3 pairs at 2.99 Å and none of the Mn1–Mn3 pairs at 4.42 Å", "energy_meV_per_magnetic_atom": 3.8}, {"order": "Fe opposed to Mn (spins opposed in all of the Fe2–Mn2 pairs at 2.95 Å, all of the Fe2–Mn1 pairs at 2.95 Å, all of the Fe1–Mn3 pairs at 2.99 Å and none of the Mn1–Mn3 pairs at 4.42 Å)", "energy_meV_per_magnetic_atom": 4.8}]}, "ground_state": {"method": "r²SCAN+U", "program": "dft", "energy_above_hull_meV_per_atom": 66}, "notes_on_the_results": {"notes": ["By their coarse meshes of k-points, the list's energies can be several meV off.", "The crystal's relaxation began in space group R3 with 36 atoms in the primitive cell, and didn't keep that symmetry.", "The magnetic order is undecided, since the lowest states are too close to rank with confidence. One of them has a net moment of 19.0 μB per formula unit, and the values are for another. Spins are opposed in all of the Fe2–Mn1 pairs at 2.95 Å and in none of the Fe1–Mn3 pairs at 2.98 Å.", "This is the lowest state found from 53 collinear starts. The list's distances and energies, per Mn or Fe atom, are from rougher runs with fewer k-points, on one structure close to the final one. With the two compared states relaxed and with the full k-points, this state lies 0.1 meV per Mn or Fe atom below parallel spins. The list leaves out further states, from +4.6 up.", "The electrons with a U may settle in several states, and this is the lowest that a search found in this cell. The orbitals with a U have less symmetry than the starting structure, and the atoms were free to follow. A run that starts from free atoms' orbitals, with high parallel spins, ends instead in a metal. Before DFT's relaxation, which may have begun from a structure that a learned potential had relaxed, that lies 3 meV per atom above the lowest state that a search of the orbitals finds."]}}